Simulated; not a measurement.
{"formula": "C12H13N3O2S", "space_group": "P-1", "property": "band gap", "method": {"name": "HSE06, without phonons or spin–orbit coupling, but for the values that name the coupling", "program": "dft", "known_error": ""}, "notes": ["HSE06's band edges were sought on its k-mesh, at points where the ground state's bands lie at or near their edges, and where its own levels pointed to a narrower gap. So a place that symmetry doesn't fix is usually taken from those bands, and is only rough.", "Coordinates of k are in the reciprocal axes of the conventional cell."], "values": {"band_gap_eV": 3.76, "gap_type": "indirect", "valence_top_at": "zone-boundary point k = (0, 0, 0.5)", "conduction_bottom_at": "zone-boundary point k = (0.5, 0, −0.5)", "least_direct_gap_eV": 4.03, "least_direct_gap_at": "near k = (−0.43, 0.04, 0.49)", "band_gap_with_spin_orbit_eV": 3.76}, "structure": {"cell": {"a": 6.563, "b": 8.307, "c": 11.289, "alpha": 97.73, "beta": 102.58, "gamma": 100.15}, "sites": [["C", "2i", 0.0242, 0.2836, 0.2194], ["C", "2i", 0.0174, 0.7027, 0.9051], ["C", "2i", 0.0706, 0.8597, 0.7453], ["C", "2i", 0.1512, 0.8313, 0.9955], ["C", "2i", 0.2045, 0.9881, 0.835], ["C", "2i", 0.2023, 0.8133, 0.1285], ["C", "2i", 0.2425, 0.975, 0.9588], ["C", "2i", 0.3477, 0.5015, 0.3099], ["C", "2i", 0.3379, 0.2768, 0.6055], ["C", "2i", 0.3408, 0.4639, 0.7727], ["C", "2i", 0.4583, 0.4492, 0.2229], ["C", "2i", 0.4578, 0.647, 0.3975], ["H", "2i", 0.0544, 0.4111, 0.0689], ["H", "2i", 0.0407, 0.8694, 0.6485], ["H", "2i", 0.0434, 0.7818, 0.373], ["H", "2i", 0.0614, 0.7523, 0.1547], ["H", "2i", 0.098, 0.4437, 0.388], ["H", "2i", 0.2769, 0.1, 0.8075], ["H", "2i", 0.2668, 0.9454, 0.3996], ["H", "2i", 0.2536, 0.1667, 0.5378], ["H", "2i", 0.2659, 0.9343, 0.1885], ["H", "2i", 0.2566, 0.5067, 0.8393], ["H", "2i", 0.3232, 0.7381, 0.1465], ["H", "2i", 0.3463, 0.0761, 0.0284], ["H", "2i", 0.3879, 0.3376, 0.1547], ["O", "2i", 0.1996, 0.6181, 0.5417], ["O", "2i", 0.4929, 0.1393, 0.404], ["N", "2i", 0.1512, 0.4179, 0.3108], ["N", "2i", 0.1849, 0.8525, 0.4324], ["N", "2i", 0.2355, 0.3285, 0.6881], ["S", "2i", 0.3379, 0.7457, 0.5039]], "relaxed_in": "r²SCAN+rVV10", "starting_structure": "a measured one from the Crystallography Open Database"}, "ground_state": {"method": "r²SCAN+rVV10", "program": "dft", "energy_above_hull_meV_per_atom": 214, "band_gap_eV": 3.05, "magnetic_order": "none"}, "notes_on_the_results": {"notes": ["Spin–orbit coupling doesn't change the gap in r²SCAN on this structure, and so is taken not to change HSE06's.", "The remaining notes are on the crystal's structure and ground state.", "Its volume ends 7% smaller than in the measured structure from which it began. The calculation leaves out thermal and zero-point expansion."]}, "run_times": {"this_property": ["HSE06 single point with band energies (62 atoms, 12 k-points, bands at 7 k-points): 64 s on 16 vCPUs (Intel Xeon).", "r²SCAN single point, 2 runs (62 atoms): 11 s (16 k-points) and 23 s (72 k-points) on 16 vCPUs (Intel Xeon).", "r²SCAN single point with band energies, 3 runs (62 atoms, 16 k-points): from 13 s (bands at 15 k-points) to 34 s (bands at 81 k-points) on 16 vCPUs (Intel Xeon), summing to 74 s.", "r²SCAN+SOC single point with band energies (62 atoms, 16 k-points, with a search for the band edges over many further k-points): 39 s on 16 vCPUs (Intel Xeon).", "Together these used 56 vCPU-minutes.", "Of these, the runs added for a study of the band edges with spin–orbit coupling (methods run: r²SCAN, r²SCAN+SOC) used 39 vCPU-minutes.", "A calculation may also rest on runs that weren't added for it."]}}